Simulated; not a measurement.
{"formula": "ZnO", "space_group": "P6_3mc", "property": "a dopant's or impurity's charge states, levels and formation energy", "of": {"defect": "interstitial Co"}, "series": ["Guests between the atoms in ZnO (P6_3mc)", "Co between the atoms in different crystals"], "results": {"r²SCAN": {"method": {"name": "r²SCAN supercell at one k-point, searched from several starting structures in PBEsol, with more supplied afterwards, corrected for its size, and set against HSE06's band edges, with the energies of the states that are stable or nearly so from a larger supercell of 140 atoms", "program": "VASP 6.6.1 for the supercells and the alignment of the band edges, and our DFT code for the host's permittivities, gap in HSE06 and competing phases, with our own scripts for the search, the relaxations and the size correction", "known_error": "As it's run here, against 10 measured levels of interstitials (all in Si or Ge), this method was 0.08 eV off on average, or 7% of the gap (18% at worst), where guessing mid-gap is 27% off. Any that it didn't find in the gap (2) count as at its edge. That passed our mark. The tests of the method as it's run here weren't blind: the calculation, and our rules for which values count, were refined after results on those cases had been seen, though nothing was fitted to them. Formation energies were checked only for 8 interstitial 3d metals in Si, and were 0.43 eV (16%) from measured ones on average, and mostly too low.", "formation_energies": "They are VASP's, all lowered by 0.18 eV, which is our DFT code's difference from it on single points at a charge of +2, each with its own elements. That is because VASP's PAW files here are lighter."}, "values": {"host_band_gap_in_HSE06_eV": 2.54, "stable_charges": [3, 2, 1, 0], "further_charges_may_be_stable": true, "transition_levels": [{"charges": "+3/+2", "above_valence_band_eV": 0.74, "below_conduction_band_eV": 1.8}, {"charges": "+2/+1", "above_valence_band_eV": 2.02, "below_conduction_band_eV": 0.52}, {"charges": "+1/0", "above_valence_band_eV": null, "below_conduction_band_eV": null}], "formation_energy_with_fermi_level_at_valence_band_top_eV": {"+3": -1.78, "+2": -1.04, "+1": 0.98, "0": null}, "formation_energy_with_fermi_level_in_mid_gap_eV": 1.51, "growth_for_these_energies": {"favours_the_defect": "most", "chemical_potentials_from_elements_at_0_K_eV": {"Co": 0.0}, "in_equilibrium_with": ["elemental Co"]}, "unpaired_electrons": {"+3": 4, "+2": 3, "+1": 2}, "capture_of_a_carrier": {"charge_before": 3, "captures": "electron", "zero_phonon_line_eV": 1.8, "relaxation_energy_eV": 0.66, "mean_phonon_energy_meV": null, "huang_rhys_factor": null, "classical_barrier_to_nonradiative_capture_eV": null, "emission_peak_if_radiative_eV": 1.14, "emission_width_at_300_K_eV": null}}, "bader_charges": {"method": "Bader's partition of r²SCAN's density in our DFT code, on VASP's structures and spins, in units of e. They are usually much smaller than formal charges.", "by_the_cell's_charge": {"+3": {"guest": 1.57, "nearest_neighbours": [{"element": "O", "count": 4, "mean_charge": -1.22, "in_the_perfect_crystal": -1.29}]}, "+2": {"guest": 1.21, "nearest_neighbours": [{"element": "Zn", "count": 3, "mean_charge": 1.26, "in_the_perfect_crystal": 1.29}, {"element": "O", "count": 6, "mean_charge": -1.28, "in_the_perfect_crystal": -1.29}]}, "+1": {"guest": 0.7, "nearest_neighbours": [{"element": "O", "count": 2, "mean_charge": -1.24, "in_the_perfect_crystal": -1.29}]}}}, "second_code": {"method": "Our DFT code repeated the stable states in r²SCAN as single points on VASP's structures and spins, with its own PAW files and its own energies of the elements. It then searched each for a lower electronic state, with the spin free and the atoms held. The structures, the band edges, any change in a larger supercell and any hydrogen-like estimate are taken from the first calculation, so those aren't checked.", "levels_above_valence_band": {"(+3/+2)": {"VASP_eV": 0.74, "dft_eV": 0.83, "difference_as_percent_of_the_gap": 3.5}, "(+2/+1)": {"VASP_eV": 2.02, "dft_eV": 2.02, "difference_as_percent_of_the_gap": 0.2}}, "formation_energy_from_the_elements_in_mid_gap": {"dft_eV": 1.51, "difference_as_percent": -10.7}, "search_by_charge": {"+3": "It found no state more than 0.05 eV lower.", "+2": "It found no state more than 0.05 eV lower.", "+1": "It found no state more than 0.05 eV lower."}}}, "HSE06": {"method": {"name": "HSE06 supercell at one k-point, with the atoms relaxed from where r²SCAN left them after a search in PBEsol, and from the structures that were supplied afterwards, and corrected for its size, with r²SCAN's changes of energy in a larger supercell of 140 atoms", "program": "Our DFT code, after the semilocal runs in VASP 6.6.1, with our own scripts for the search, the relaxations and the size correction", "known_error": "As it's run here, against 9 measured levels of interstitials (all in Si or Ge), this method was 0.13 eV off on average, or 12% of the gap (28% at worst), where guessing mid-gap is 26% off. Any that it didn't find in the gap (2) count as at its edge. That missed our pass mark, since it lacked over a fifth of the levels. It gave no value for 1 more. The tests of the method as it's run here weren't blind: the calculation, and our rules for which values count, were refined after results on those cases had been seen, though nothing was fitted to them."}, "values": {"host_band_gap_eV": 2.54, "stable_charges": [3, 2, 1, 0], "further_charges_may_be_stable": true, "transition_levels": [{"charges": "+3/+2", "above_valence_band_eV": 0.48, "below_conduction_band_eV": 2.06}, {"charges": "+2/+1", "above_valence_band_eV": 2.36, "below_conduction_band_eV": 0.19}, {"charges": "+1/0", "above_valence_band_eV": null, "below_conduction_band_eV": null}], "capture_of_a_carrier": {"charge_before": 3, "captures": "electron", "zero_phonon_line_eV": 2.06, "relaxation_energy_eV": 0.82, "mean_phonon_energy_meV": null, "huang_rhys_factor": null, "classical_barrier_to_nonradiative_capture_eV": null, "emission_peak_if_radiative_eV": 1.24, "emission_width_at_300_K_eV": null}}}, "DD-RSH-CAM": {"method": {"name": "DD-RSH-CAM supercell at one k-point, with the atoms relaxed from where r²SCAN left them after a search in PBEsol, and also from where the other hybrid did, and from the structures that were supplied afterwards, and corrected for its size, with r²SCAN's changes of energy in a larger supercell of 140 atoms", "program": "Our DFT code, after the semilocal runs in VASP 6.6.1, with our own scripts for the search, the relaxations and the size correction", "known_error": "As it's run here, against 9 measured levels of interstitials (all in Si or Ge), this method was 0.23 eV off on average, or 20% of the gap (54% at worst), and mostly too high, where guessing mid-gap is 26% off. Any that it didn't find in the gap (2) count as at its edge. That missed our pass mark, since it lacked over a fifth of the levels. It gave no value for 1 more. The tests of the method as it's run here weren't blind: the calculation, and our rules for which values count, were refined after results on those cases had been seen, though nothing was fitted to them."}, "values": {"host_band_gap_eV": 3.94, "stable_charges": null, "transition_levels": [{"charges": "+3/+2", "above_valence_band_eV": 1.46, "below_conduction_band_eV": 2.48}, {"charges": "+2/+1", "above_valence_band_eV": null, "below_conduction_band_eV": null}, {"charges": "+1/0", "above_valence_band_eV": null, "below_conduction_band_eV": null}], "capture_of_a_carrier": {"charge_before": 3, "captures": "electron", "zero_phonon_line_eV": 2.48, "relaxation_energy_eV": 0.9, "mean_phonon_energy_meV": null, "huang_rhys_factor": null, "classical_barrier_to_nonradiative_capture_eV": null, "emission_peak_if_radiative_eV": 1.58, "emission_width_at_300_K_eV": null}}}}, "formation_energy_from_the_elements_in_mid_gap": {"about": "The guest comes from its element at 0 K, and any atom that it replaces returns to its own, so no compound limits their chemical potentials. The Fermi level is in the middle of HSE06's gap, and each method has its own lowest charge there. The elements have r²SCAN's structures and magnetic orders in each method, but for weak moments and moves worth under 0.05 eV, and any change that r²SCAN found in a larger supercell is added in each. Unless it's noted otherwise, the r²SCAN and rev-vdW-DF2 values are VASP's, shifted by our DFT code's difference from it on single points in r²SCAN. The HSE06 value comes from the same code and supercells as its levels, with no dispersion forces. The rev-vdW-DF2 value comes from single points in VASP on r²SCAN's structures and spins, at each charge within 0.5 eV of the lowest in r²SCAN. HSE06's and rev-vdW-DF2's formation energies haven't been checked against measurements. HSE06's value rests on elemental Co, and a hybrid is poorly suited to a magnetic metal.", "r²SCAN": {"program": "VASP, shifted towards our DFT code", "charge": 2, "energy_eV": 1.51}, "HSE06": {"program": "our DFT code", "charge": 2, "energy_eV": 0.72, "by_charge_with_fermi_level_at_valence_band_top_eV": {"+3": -2.3, "+2": -1.82, "+1": 0.54}}, "rev-vdW-DF2": {"program": "VASP, shifted towards our DFT code", "charge": 2, "energy_eV": 2.38}, "agreement": {"on_the_sign": "they agree", "spread_eV": 1.66, "spread_as_percent_of_the_mean_size": 108}}, "explaining_quantities": {"about": "These are for the first supercell, and the charges that came out stable, except those whose energy is only an estimate. Each functional relaxes from the last one's structure, and stops once it's predicted to gain under 8 meV more (16 in r²SCAN, after its first step), so distances may be a few hundredths of an Å off its own minimum, or still the last one's. One k-point can split bonds that should be equal, by as much as 6% for a soft centre in a narrow gap, and so a splitting of that size doesn't show a real distortion. A guest's move off its site may be false too. Orbitals are Kohn–Sham ones at the supercell's one k-point, which misses the band edges, and count from that functional's own valence-band top with no correction for the cell's charge, so they aren't transition levels. The nearest atoms needn't all be bonded.", "host_band_edges_on_r²SCAN's_structure_with_the_mean_potentials_aligned": {"r²SCAN": {"valence_band_top_eV": 0.0, "conduction_band_bottom_eV": 1.23}, "HSE06": {"valence_band_top_eV": -0.91, "conduction_band_bottom_eV": 1.63}}, "host_static_permittivity_in_r²SCAN_principal_values": [8.8, 8.8, 9.7], "r²SCAN": {"moments_and_shares": "within VASP's atomic spheres", "by_charge": {"+3": {"no_atom_moved_in_this_functional": true, "nearest_atoms_Å": {"O": [1.83, 1.83, 1.93, 1.98]}, "largest_move_of_a_host_atom_Å": 2.43, "the_cell's_moment_μB": 4, "moment_on_the_guest_μB": 2.94, "highest_filled_orbital": {"eV": -0.15, "percent_on_the_guest": 0}, "lowest_empty_orbital": {"eV": 0.59, "percent_on_the_guest": 78}}, "+2": {"nearest_atoms_Å": {"O": [2.0, 2.01, 2.01, 2.36, 2.37, 2.39], "Zn": [2.42, 2.42, 2.42]}, "largest_move_of_a_host_atom_Å": 0.31, "the_cell's_moment_μB": 3, "moment_on_the_guest_μB": 2.58, "highest_filled_orbital": {"eV": -0.09, "percent_on_the_guest": 63}, "lowest_empty_orbital": {"eV": 1.56, "percent_on_the_guest": 90}}, "+1": {"nearest_atoms_Å": {"O": [1.79, 1.8], "Zn": [2.29, 2.44]}, "largest_move_of_a_host_atom_Å": 1.11, "the_cell's_moment_μB": 2, "moment_on_the_guest_μB": 1.92, "highest_filled_orbital": {"eV": 0.65, "percent_on_the_guest": 71}, "lowest_empty_orbital": {"eV": 2.1, "percent_on_the_guest": 5}}}}, "HSE06": {"moments_and_shares": "Hirshfeld's and Voronoi's, in our DFT code", "by_charge": {"+3": {"nearest_atoms_Å": {"O": [1.81, 1.82, 1.91, 1.96]}, "largest_move_of_a_host_atom_Å": 2.44, "the_cell's_moment_μB": 4, "moment_on_the_guest_μB": 3.11, "highest_filled_orbital": {"eV": -0.17, "percent_on_the_guest": 0}, "lowest_empty_orbital": {"eV": 2.55, "percent_on_the_guest": 78}}, "+2": {"nearest_atoms_Å": {"O": [2.01, 2.01, 2.01, 2.34, 2.34, 2.36], "Zn": [2.4, 2.41, 2.41]}, "largest_move_of_a_host_atom_Å": 0.32, "the_cell's_moment_μB": 3, "moment_on_the_guest_μB": 2.63, "highest_filled_orbital": {"eV": -0.21, "percent_on_the_guest": 0}, "lowest_empty_orbital": {"eV": 3.2, "percent_on_the_guest": 2}}, "+1": {"nearest_atoms_Å": {"O": [1.79, 1.8], "Zn": [2.31, 2.43]}, "largest_move_of_a_host_atom_Å": 1.13, "the_cell's_moment_μB": 2, "moment_on_the_guest_μB": 1.95, "highest_filled_orbital": {"eV": 1.16, "percent_on_the_guest": 54}, "lowest_empty_orbital": {"eV": 3.38, "percent_on_the_guest": 2}}}}, "DD-RSH-CAM": {"moments_and_shares": "Hirshfeld's and Voronoi's, in our DFT code", "by_charge": {"+3": {"is_settled": false, "nearest_atoms_Å": {"O": [1.82, 1.82, 1.9, 1.94]}, "largest_move_of_a_host_atom_Å": 2.45, "the_cell's_moment_μB": 4, "moment_on_the_guest_μB": 3.37, "highest_filled_orbital": {"eV": -0.2, "percent_on_the_guest": 0}, "lowest_empty_orbital": {"eV": 4.57, "percent_on_the_guest": 7}}, "+2": {"is_settled": false, "nearest_atoms_Å": {"O": [2.02, 2.02, 2.02, 2.31, 2.32, 2.33], "Zn": [2.4, 2.4, 2.41]}, "largest_move_of_a_host_atom_Å": 0.33, "the_cell's_moment_μB": 3, "moment_on_the_guest_μB": 2.75, "highest_filled_orbital": {"eV": -0.24, "percent_on_the_guest": 0}, "lowest_empty_orbital": {"eV": 4.59, "percent_on_the_guest": 2}}}}}, "structure": {"host": {"relaxed_in": "r²SCAN", "relaxed_by": "our DFT code", "cell": {"a": 3.235, "c": 5.212}, "sites": [["Zn", "2b", "1/3", "2/3", 0], ["O", "2b", "1/3", "2/3", 0.3796]], "starting_structure": "a measured one from the Crystallography Open Database"}, "defect_in_r²SCAN": {"supercell_vectors_Å": [[9.706, 0.0, 0.0], [4.853, 8.406, 0.0], [0.0, 0.0, 10.423]], "the_16_nearest_atoms_from_the_guest_by_charge_Å": {"+3": [["O", -0.02, -0.17, 1.82], ["O", -0.01, 1.63, -0.84], ["O", -1.52, -1.06, -0.56], ["O", 1.41, -1.06, -0.89], ["Zn", -0.43, -1.85, -1.93], ["Zn", -0.02, 1.78, 2.44], ["Zn", 1.65, -1.14, 2.4], ["Zn", 1.62, 2.67, -0.23], ["Zn", -1.66, 2.68, -0.25], ["Zn", -1.71, -1.09, 2.47], ["Zn", 3.2, -0.14, -0.27], ["Zn", -3.28, -0.13, -0.23], ["Zn", -0.01, 1.64, -2.85], ["O", -0.03, -0.3, -3.39], ["Zn", 1.66, -2.99, -0.19], ["Zn", -1.74, -3.04, 0.02]], "+2": [["O", 1.54, -0.88, 0.93], ["O", 0.0, 1.78, 0.93], ["O", -1.55, -0.89, 0.93], ["O", 0.0, -1.78, -1.55], ["O", -1.55, 0.9, -1.55], ["O", 1.57, 0.91, -1.55], ["Zn", -1.82, -1.04, -1.21], ["Zn", 1.82, -1.03, -1.21], ["Zn", 0.01, 2.1, -1.2], ["Zn", -0.01, -1.99, 1.75], ["Zn", 1.74, 1.01, 1.74], ["Zn", -1.74, 1.0, 1.75], ["Zn", 0.01, -3.72, -1.0], ["O", 0.0, -3.74, 0.97], ["Zn", -3.23, 1.88, -1.0], ["O", -3.25, 1.88, 0.97]], "+1": [["O", -0.01, -0.86, 1.57], ["O", 0.0, 0.98, -1.51], ["Zn", 0.01, -1.52, -1.72], ["Zn", -0.01, 1.2, 2.13], ["Zn", -1.68, 1.89, -0.73], ["Zn", 1.68, 1.89, -0.74], ["O", 1.61, 1.93, 1.26], ["O", -1.63, 1.94, 1.26], ["Zn", 1.65, -1.85, 1.91], ["Zn", -1.67, -1.85, 1.9], ["O", -1.79, -2.03, -1.61], ["O", 1.81, -2.04, -1.61], ["Zn", -3.21, -0.94, -0.79], ["Zn", 3.21, -0.94, -0.79], ["O", 3.2, -0.9, 1.19], ["O", -3.22, -0.9, 1.18]]}}}, "notes": {"on all the methods": ["Charges from +3 to −1 were calculated, in a supercell of 72 atoms whose images lie 9.7 Å apart. There, at one mean-value k-point, away from Γ, VASP relaxed 72 defect structures with PBEsol, and then, with r²SCAN, the best at each charge that the defect held. A relaxation stops, often at its first step in the second functional, once it is predicted to gain under 4 meV more in the first or 8 meV in the second (16 after its first step), and that gain is counted. One that runs out of steps may have up to 50 meV left. The size correction (after Kumagai and Oba) uses a static permittivity of 8.8 to 9.7 by axis. Of the structures in PBEsol, 36 began from random places, at charges of +3, +2 and +1. Where PBEsol left other forms near the best there, the lowest few were relaxed in r²SCAN too. Last, two in PBEsol began from the best structure of a nearby charge. That stage, with its finds carried to nearby charges, lowered the first supercell's own state by 0.32 eV at +3 and 0.06 eV at +1. After all that, one more structure was supplied, since other runs of ours suggested a lower state or a further stable charge. At +3 there was one that we had reached by relaxations, at this charge or others, from a structure that our searches by DFT had found for another guest in this crystal. That one was relaxed in r²SCAN in the first supercell and, if it was sound there, in the larger one, which decides. That lowered r²SCAN's own state by 0.58 eV at +3. Each form that we had reached so was also tried in PBEsol at any nearby charge where it seemed promising, and only the best were supplied. Its best at −1 was so far from stable in PBEsol that it was taken no further.", "But for what was supplied, only its likeliest places and some random ones were calculated, so a lower one may have been missed.", "A guest that takes a host atom's site, and leaves that atom between the others, can count as this defect too, but the search often misses such forms. The values aren't compared with those of the two as separate defects, which may cost less.", "At a charge of +3 it has in effect taken one Zn's site in the first supercell, so the atom without a site is the host's.", "Only the nearest neighbours are listed, so longer bonds may be left out.", "Every value leaves out spin–orbit coupling, which in r²SCAN narrows the host's gap by 0.02 eV (2%).", "The host was relaxed with its symmetry kept. On a coarser k-mesh that both codes took, VASP's gap with the supercell's PAW files differs from our DFT code's in HSE06 by −0.058 eV (−2.3%), and in DD-RSH-CAM by −0.083 eV (−2.1%). The conduction-band bottom is set by our DFT code's gap, so depths below it from VASP's cells would change by as much against VASP's own.", "DD-RSH-CAM's share of exact exchange comes from the electronic permittivity in r²SCAN, and wasn't made self-consistent. Fitted to the screening in the random-phase approximation on r²SCAN's bands, its inverse range is 1.40 Å⁻¹.", "The search can still miss a lower structure. In 91 settled defects of a random sample, twelve further random starting structures at each charge that they held lowered the least energy at some Fermi level by over 0.1 eV in 11, in r²SCAN's first supercell. The median of those falls was 0.4 eV (17% of the gap), and the largest 1.9 eV. Counting unstable charges too, 27 of 424 states fell by over 0.1 eV. This record's values include no such further random structures.", "At a charge of +3 and +1, the stage with random starts replaced the search's earlier state, for a gain of under 0.5 eV. That earlier state didn't go on to any larger supercell or hybrid, where it could be the lower. ", "To scale any error here, 0.1 eV is 3.9% of this crystal's gap in HSE06. The tests and other runs of ours that the methods' notes cite mostly used earlier builds of the programs."], "on r²SCAN": ["Aligned by the mean electrostatic potential, HSE06's valence-band top lies 0.92 eV below r²SCAN's, and its conduction-band bottom 0.40 eV above r²SCAN's, whose gap is 1.23 eV with the supercell's settings. Unless it is said below, a deep level stays put while those edges move, so its depth changes by that edge's shift.", "With r²SCAN, VASP also relaxed the states that are stable or nearly so in a larger supercell, of 140 atoms whose images lie 12.4 Å apart, and corrected them likewise. That changed their energies by −0.18 eV at +3, −0.15 eV at +2 and 0.00 eV at +1. The results include those changes, while the structures and the relaxation that follows a capture are the first cell's. Any other charge takes the change of the nearest one that was repeated. Counting from the valence-band top, the first cell alone gave (+3/+2) at 0.72 eV; (+2/+1) at 1.87 eV; (+1/0) not settled. A still larger cell might move (+2/+1) and the formation energy by up to as much again, either way.", "The level (+1/0) isn't given: a further electron may well be held like the one before it, but this method can't show how deeply. It isn't known whether the defect can turn negative.", "At a charge of +3, with four unpaired electrons and 76% of the atoms' spin on one Co, it has 4 O at 1.83 to 1.98 Å, and one Zn atom has moved 2.4 Å away from it. At a charge of +2, with three unpaired electrons and 87% of the atoms' spin on one Co, it has 6 O at 2.00 to 2.39 Å and 3 Zn at 2.42 Å. At a charge of +1, with two unpaired electrons and 90% of the atoms' spin on one Co, it has 2 O at 1.79 Å, and one Zn atom has moved 1.1 Å away from it.", "At a charge of +3 the defect can capture an electron from the conduction-band bottom, which frees 1.80 eV. The atoms then rearrange, by 24.7 amu^½ Å in mass-weighted distance, and give 0.66 eV to phonons, so the emission peaks at 1.14 eV. Of that relaxation, 0.02 eV is the correction for the cell's size, mostly for the ions' polarisation beyond it. The motion and its forces are only those within the cell. An atom moves by 1.5 Å or more, even to the nearest copy of the final structure. Any error in HSE06's gap passes into these energies. So this capture's relaxation may include a step from one well to another, which one pair of parabolas doesn't describe, and no phonon energy, Huang–Rhys factor, barrier or width is given. This isn't the light of a transition within Co's own d or f shells, which wasn't calculated. In our tests of an earlier version of this method in GaN, emission peaks were 0.15 to 0.9 eV too low, or 4 to 26% of its gap. The guest has a host atom's site at a charge of +3 but not at +2, so the zero-phonon line and any relaxation energy include that rearrangement, which a capture may not bring about.", "Where Co has a partly filled d or f shell, its levels are less sure, since r²SCAN misplaces such a shell.", "These further numbers aren't settled. A state at a charge of 0 isn't counted, since some of the charge is in a band. If it is counted, then by r²SCAN's own states, at +3, +2, +1 and 0, (+1/0) lies 0.85 eV inside the conduction band. A carrier in a wide orbital is counted from its band edge there, and moves with it from r²SCAN to HSE06. The energy of so spread an electron depends on the cell. At its one k-point, the perfect crystal's lowest empty level lies 0.90 eV above the conduction-band bottom.", "These numbers aren't settled, and are only for information. With the Fermi level at the valence-band top, the formation energy came out at 3.49 eV or less at a charge of 0. A bound isn't a run's energy, but that of the next charge with a weakly bound carrier added.", "With the Fermi level less than 0.59 eV above the valence-band top its energy is below zero, so it would form until it had pushed the Fermi level back.", "The size correction reaches 2.2 eV in the first supercell, so the energy at a charge of +3 is less sure. The level (+3/+2) lies inside r²SCAN's own valence band, and would leave the gap if it moved with that edge to HSE06's. HSE06 often makes so wide a gap too narrow, by a few tenths of an eV or, in the widest, by over 2 eV, so levels may lie further from one edge or both than is given, and one just inside the true gap may be missed. The edges' error also passes into the formation energies of charged states, and of those with a shallow or localised carrier.", "The chemical potentials rest on energies at 0 K in r²SCAN, by our DFT code, of the elements, the host and any competing phases, each relaxed within its symmetry and searched for lower magnetic states in small cells. Those phases were picked from lists of known and predicted crystals by earlier calculations and learned potentials' estimates, so one may have been missed. Unmeasured cells that seem to be only the host with a little of the guest weren't counted.", "No charge more positive than +3 was calculated, though it may reach one, so a level may be missing, and the formation energy too high."], "on HSE06": ["Our DFT code then relaxed the perfect cell and seven of the defect's structures in HSE06, on the same lattice. The perfect cell's atoms moved by up to 0.01 Å, which gained 0.00 eV, and the defect's structures were given the same moves beforehand. The valence-band top and the gap of 2.54 eV are HSE06's by our DFT code for the crystal's own cell, whose atoms were relaxed likewise, but on a k-mesh and with its symmetry kept. That hardly changed the gap.", "At each structure's end our DFT code searched for a lower electronic state, with the net spin free. The atoms were held in that search, so it can miss a state that is lower only once they have moved. For the states that count it found none more than 0.03 eV lower.", "Last, this hybrid relaxed the defect straight from each supplied structure. At +3 that gave the state that counts, whose gain on relaxing is from there.", "With r²SCAN, VASP also relaxed the states that are stable or nearly so in a larger supercell, of 140 atoms whose images lie 12.4 Å apart, and corrected them likewise. That changed their energies by −0.18 eV at +3, −0.15 eV at +2 and 0.00 eV at +1. HSE06 wasn't run in that cell, and its energies at those charges are given the same changes. A still larger cell might move a level by up to as much again, either way. Any other charge takes the change of the nearest one that was repeated.", "As the Fermi level rises through the gap, the defect's charge goes from +3 to +2, then +1, then 0. (+3/+2) lies 0.48 eV above the valence-band top and 2.06 eV below the conduction-band bottom. (+2/+1) lies 2.36 eV above the valence-band top and 0.19 eV below the conduction-band bottom. (+1/0) isn't settled: at a charge of 0, a further electron may well be held like the one before it, but this method can't show by how much. It isn't known whether the defect can turn negative.", "Counting from the valence-band top, the study from r²SCAN's energies, in the same gap, has (+3/+2) at 0.74 eV; (+2/+1) at 2.02 eV; (+1/0) not settled.", "At a charge of +3, with four unpaired electrons and 78% of the atoms' spin on one Co, it has 4 O at 1.81 to 1.96 Å, and one Zn atom has moved 2.4 Å away from it. At a charge of +2, with three unpaired electrons and 88% of the atoms' spin on one Co, it has 6 O at 2.01 to 2.36 Å and 3 Zn at 2.41 Å. At a charge of +1, with two unpaired electrons and 89% of the atoms' spin on one Co, it has 2 O at 1.79 Å, and one Zn atom has moved 1.1 Å away from it.", "In HSE06 some of the charge is in a band at a charge of 0, so that state is left out.", "The defect's own relaxation in HSE06 gained 0.02 eV at +3, 0.02 eV at +2 and 0.06 eV at +1.", "At a charge of +3 the defect can capture an electron from the conduction-band bottom, which frees 2.06 eV. The atoms then rearrange, by 24.7 amu^½ Å in mass-weighted distance, and give 0.82 eV to phonons, so the emission peaks at 1.24 eV. An atom moves by 1.5 Å or more, even to the nearest copy of the final structure. Any error in HSE06's gap passes into these energies. So this capture's relaxation may include a step from one well to another, which one pair of parabolas doesn't describe, and no phonon energy, Huang–Rhys factor, barrier or width is given. This isn't the light of a transition within Co's own d or f shells, which wasn't calculated. This hybrid's light, as it's calculated here, wasn't checked against measurement. The guest has a host atom's site at a charge of +3 but not at +2, so the zero-phonon line and any relaxation energy include that rearrangement, which a capture may not bring about.", "Where Co has a partly filled d or f shell, its levels are less sure, since its starting structures and spins come mostly from semilocal functionals, and a hybrid too can misplace such a shell.", "These further numbers aren't settled. A state at a charge of 0 isn't counted, since some of the charge is in a band. If it is counted, then by HSE06's own states, at +3, +2, +1 and 0, (+1/0) lies 0.77 eV inside the conduction band. The energy of so spread an electron depends on the cell. At its one k-point, the perfect crystal's lowest empty level lies 0.87 eV above the conduction-band bottom, and the electron gains up to 0.15 eV by exchange with itself.", "HSE06 often makes so wide a gap too narrow, by a few tenths of an eV or, in the widest, by over 2 eV, so levels may lie further from one edge or both than is given, and one just inside the true gap may be missed."], "on DD-RSH-CAM": ["Our DFT code then relaxed the perfect cell and eight of the defect's structures in DD-RSH-CAM, on the same lattice. The perfect cell's atoms moved by up to 0.01 Å, which gained 0.01 eV, and the defect's structures were given the same moves beforehand. The valence-band top and the gap of 3.94 eV are DD-RSH-CAM's by our DFT code for the crystal's own cell, whose atoms were relaxed likewise, but on a k-mesh and with its symmetry kept. That hardly changed the gap. DD-RSH-CAM's share of exact exchange falls from 100% at short range to 23% at long range, which is the inverse of the crystal's electronic permittivity, and is half way between at 0.3 Å.", "At each structure's end our DFT code searched for a lower electronic state, with the net spin free. The atoms were held in that search, so it can miss a state that is lower only once they have moved. For the states that count it found none more than 0.03 eV lower.", "At a charge of +1 the defect was also relaxed from the structure and spin that it has in HSE06, which gave no clearly lower state that it holds tightly. Last, this hybrid relaxed the defect straight from each supplied structure. At +3 that gave the state that counts, whose gain on relaxing is from there.", "With r²SCAN, VASP also relaxed the states that are stable or nearly so in a larger supercell, of 140 atoms whose images lie 12.4 Å apart, and corrected them likewise. That changed their energies by −0.18 eV at +3, −0.15 eV at +2 and 0.00 eV at +1. DD-RSH-CAM wasn't run in that cell, and its energies at those charges are given the same changes. A still larger cell might move a level by up to as much again, either way. Any other charge takes the change of the nearest one that was repeated.", "As the Fermi level rises through the gap, the defect's charge seems to go from +3 to +2, then +1, then 0. (+3/+2) lies 1.46 eV above the valence-band top and 2.48 eV below the conduction-band bottom. (+2/+1) isn't settled: at a charge of +1, a further electron may well be held like the one before it, but this method can't show by how much. (+1/0) isn't settled: at a charge of +1, a further electron may well be held like the one before it, but this method can't show by how much. It isn't known whether the defect can turn negative.", "Counting from the valence-band top, the study from r²SCAN's energies, in HSE06's gap of 2.5 eV, has (+3/+2) at 0.74 eV; (+2/+1) at 2.02 eV; (+1/0) not settled. That puts (+3/+2) 1.80 eV and (+2/+1) 0.53 eV below HSE06's conduction-band bottom.", "At a charge of +3, with four unpaired electrons and 84% of the atoms' spin on one Co, it has 4 O at 1.82 to 1.94 Å, and one Zn atom has moved 2.5 Å away from it. At a charge of +2, with three unpaired electrons and 92% of the atoms' spin on one Co, it has 6 O at 2.02 to 2.33 Å and 3 Zn at 2.41 Å.", "In DD-RSH-CAM some of the charge is in a band at a charge of 0, so that state is left out.", "The defect's own relaxation in DD-RSH-CAM gained 0.07 eV at +3, 0.04 eV at +2 and 0.22 eV at +1.", "At a charge of +3 the defect can capture an electron from the conduction-band bottom, which frees 2.48 eV. The atoms then rearrange, by 24.7 amu^½ Å in mass-weighted distance, and give 0.90 eV to phonons, so the emission peaks at 1.58 eV. An atom moves by 1.5 Å or more, even to the nearest copy of the final structure. Any error in DD-RSH-CAM's gap passes into these energies. So this capture's relaxation may include a step from one well to another, which one pair of parabolas doesn't describe, and no phonon energy, Huang–Rhys factor, barrier or width is given. This isn't the light of a transition within Co's own d or f shells, which wasn't calculated. This hybrid's light, as it's calculated here, wasn't checked against measurement. The guest has a host atom's site at a charge of +3 but not at +2, so the zero-phonon line and any relaxation energy include that rearrangement, which a capture may not bring about.", "Where Co has a partly filled d or f shell, its levels are less sure, since its starting structures and spins come mostly from semilocal functionals, and a hybrid too can misplace such a shell.", "These further numbers aren't settled. A state at a charge of 0 isn't counted, since some of the charge is in a band. If it is counted, then by DD-RSH-CAM's own states, at +3, +2, +1 and 0, (+2/+1) lies 0.38 eV inside the conduction band, and (+1/0) lies 0.74 eV inside the conduction band. The energy of so spread an electron depends on the cell. At its one k-point, the perfect crystal's lowest empty level lies 0.88 eV above the conduction-band bottom, and the electron gains up to 0.43 eV by exchange with itself.", "In our tests on oxides of Zn, Cd or main-group metals, DD-RSH-CAM's gap was usually wider than the measured one, in nine of them by 0.7 eV on average. So this gap may be too wide, and levels may lie nearer one edge or both than is given.", "No charge more positive than +3 was calculated, though it may reach one, so a level may be missing, and the formation energy too high."]}, "run_times": ["HSE06 single point, with a search for lower states, in our DFT code (72 atoms): 217 s on 8 vCPUs (AMD EPYC).", "HSE06 relaxation, with a search for lower states, in our DFT code, 2 runs (72 to 73 atoms): 137 to 2,164 s each on 8 vCPUs (AMD EPYC).", "HSE06 band edges of the host in our DFT code (4 atoms): 7 s on 16 vCPUs (AMD EPYC).", "HSE06 relaxation of the host's own cell in our DFT code (4 atoms): 24 s on 8 vCPUs (Intel Xeon).", "HSE06 band edges of the host in our DFT code (4 atoms): 31 s on 8 vCPUs (Intel Xeon).", "HSE06 relaxation, with a search for lower states, in our DFT code, 5 runs (73 atoms): 24 to 72 s each on one H200.", "DD-RSH-CAM single point, with a search for lower states, in our DFT code (72 atoms): 311 s on 8 vCPUs (AMD EPYC).", "DD-RSH-CAM relaxation, with a search for lower states, in our DFT code, 2 runs (72 to 73 atoms): 222 to 5,748 s each on 8 vCPUs (AMD EPYC).", "DD-RSH-CAM band edges of the host in our DFT code (4 atoms): 9 s on 16 vCPUs (AMD EPYC).", "DD-RSH-CAM relaxation of the host's own cell in our DFT code (4 atoms): 46 s on 8 vCPUs (Intel Xeon).", "DD-RSH-CAM band edges of the host in our DFT code (4 atoms): 44 s on 8 vCPUs (Intel Xeon).", "DD-RSH-CAM relaxation, with a search for lower states, in our DFT code, 6 runs (73 atoms): 55 to 153 s each on one H200.", "HSE06 relaxation, with a search for lower states, in our DFT code (73 atoms): 28 s on one H100.", "HSE06 single point, with a search for lower states, in our DFT code (73 atoms): 30 s on one H100.", "DD-RSH-CAM relaxation, with a search for lower states, in our DFT code (73 atoms): 74 s on one H100.", "DD-RSH-CAM single point, with a search for lower states, in our DFT code (73 atoms): 32 s on one H100.", "HSE06 single point of a reference in our DFT code (2 atoms): 372 s on 8 vCPUs (AMD EPYC).", "r²SCAN single point, with a search for lower states, in our DFT code, 4 runs (72 to 73 atoms): 30 to 338 s each on 8 vCPUs (AMD EPYC, AMD EPYC 9755, Intel Xeon).", "r²SCAN single point of a reference in our DFT code (2 atoms): 17 s on 8 vCPUs (AMD EPYC)."]}